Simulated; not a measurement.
{"formula": "BaSr2(AsO4)2", "space_group": "R-3m", "property": "infrared spectrum", "method": {"name": "r²SCAN, from the harmonic vibrations at Γ and the Born charges", "program": "dft", "known_error": "In our tests of r²SCAN on 200 measured infrared and Raman lines of 41 crystals, half of the frequencies were within 1.6% and nine in ten within 7%, soft ones worst, but no intensity was compared with a measurement."}, "notes": ["By symmetry, the optical modes are 5A1g + 6Eg, seen in Raman spectra alone; 5A2u + 6Eu, seen in infrared spectra alone; and A1u + A2g, seen in neither.", "Only a few kinds of bond are examined in naming a mode's motion, so it may also stretch others.", "The lines are at their harmonic, transverse frequencies, and a negative one is imaginary. Stability away from Γ wasn't calculated. Intensities are areas, averaged over directions and for a mole of the formula as it's written. A relative one has the largest as 100, and is null where symmetry forbids the line. Brackets give the direction of the field that is absorbed. Only the main shares of the kinetic energy are given.", "The remaining notes are on the crystal's structure and ground state.", "The gap in r²SCAN is typically 20 to 30% too narrow, by our tests."], "caution": "Some of these results are doubtful; see the notes after them.", "values": {"infrared_active_lines": 11, "strongest_line_cm-1": null, "as_calculated_for_the_unstable_structure": {"strongest_line_cm-1": 797, "its_intensity_km_per_mol": 2345, "total_intensity_km_per_mol": 6717, "highest_polar_longitudinal_frequency_cm-1": 886, "lines": [{"frequency_cm-1": -89, "symmetry": "A2g", "relative_intensity": null, "raman_active": false, "kinetic_energy": "O 100%", "motion": "turns AsO₄ groups"}, {"frequency_cm-1": 70, "symmetry": "Eu (⊥ c)", "relative_intensity": 0, "raman_active": false, "kinetic_energy": "Ba 58%, Sr 25%, O 16%"}, {"frequency_cm-1": 81, "symmetry": "A1u", "relative_intensity": null, "raman_active": false, "kinetic_energy": "O 100%", "motion": "turns AsO₄ groups"}, {"frequency_cm-1": 96, "symmetry": "Eu (⊥ c)", "relative_intensity": 46, "raman_active": false, "kinetic_energy": "Sr 44%, O 35%, As 17%"}, {"frequency_cm-1": 110, "symmetry": "Eg", "relative_intensity": null, "raman_active": true, "kinetic_energy": "Sr 56%, O 23%, As 21%"}, {"frequency_cm-1": 126, "symmetry": "A1g", "relative_intensity": null, "raman_active": true, "kinetic_energy": "Sr 84%"}, {"frequency_cm-1": 130, "symmetry": "Eg", "relative_intensity": null, "raman_active": true, "kinetic_energy": "Sr 42%, As 32%, O 26%", "motion": "shifts AsO₄ groups"}, {"frequency_cm-1": 163, "symmetry": "A2u (∥ c)", "relative_intensity": 0, "raman_active": false, "kinetic_energy": "Ba 75%"}, {"frequency_cm-1": 173, "symmetry": "A2u (∥ c)", "relative_intensity": 18, "raman_active": false, "kinetic_energy": "Sr 60%, As 23%, O 17%"}, {"frequency_cm-1": 188, "symmetry": "A1g", "relative_intensity": null, "raman_active": true, "kinetic_energy": "As 56%, O 28%, Sr 16%", "motion": "shifts AsO₄ groups"}, {"frequency_cm-1": 189, "symmetry": "Eu (⊥ c)", "relative_intensity": 2, "raman_active": false, "kinetic_energy": "O 84%", "motion": "turns AsO₄ groups"}, {"frequency_cm-1": 215, "symmetry": "Eg", "relative_intensity": null, "raman_active": true, "kinetic_energy": "O 98%", "motion": "turns AsO₄ groups"}, {"frequency_cm-1": 321, "symmetry": "Eg", "relative_intensity": null, "raman_active": true, "kinetic_energy": "O 96%", "motion": "bends AsO₄ groups"}, {"frequency_cm-1": 359, "symmetry": "Eu (⊥ c)", "relative_intensity": 28, "raman_active": false, "kinetic_energy": "O 77%, As 23%", "motion": "bends AsO₄ groups"}, {"frequency_cm-1": 379, "symmetry": "Eu (⊥ c)", "relative_intensity": 5, "raman_active": false, "kinetic_energy": "O 88%", "motion": "bends AsO₄ groups"}, {"frequency_cm-1": 383, "symmetry": "A2u (∥ c)", "relative_intensity": 34, "raman_active": false, "kinetic_energy": "O 77%, As 21%", "motion": "bends AsO₄ groups"}, {"frequency_cm-1": 393, "symmetry": "Eg", "relative_intensity": null, "raman_active": true, "kinetic_energy": "O 77%, As 23%", "motion": "bends AsO₄ groups"}, {"frequency_cm-1": 491, "symmetry": "A1g", "relative_intensity": null, "raman_active": true, "kinetic_energy": "O 90%", "motion": "bends AsO₄ groups"}, {"frequency_cm-1": 793, "symmetry": "Eg", "relative_intensity": null, "raman_active": true, "kinetic_energy": "O 79%, As 21%", "motion": "stretches As–O antisymmetrically"}, {"frequency_cm-1": 797, "symmetry": "Eu (⊥ c)", "relative_intensity": 100, "raman_active": false, "kinetic_energy": "O 79%, As 21%", "motion": "stretches As–O antisymmetrically"}, {"frequency_cm-1": 813, "symmetry": "A2u (∥ c)", "relative_intensity": 42, "raman_active": false, "kinetic_energy": "O 84%, As 16%", "motion": "stretches As–O antisymmetrically"}, {"frequency_cm-1": 814, "symmetry": "A1g", "relative_intensity": null, "raman_active": true, "kinetic_energy": "O 84%, As 16%", "motion": "stretches As–O antisymmetrically"}, {"frequency_cm-1": 834, "symmetry": "A2u (∥ c)", "relative_intensity": 9, "raman_active": false, "kinetic_energy": "O 97%", "motion": "stretches As–O"}, {"frequency_cm-1": 834, "symmetry": "A1g", "relative_intensity": null, "raman_active": true, "kinetic_energy": "O 94%", "motion": "stretches As–O"}]}}, "structure": {"cell": {"a": 5.638, "c": 20.449}, "sites": [["Ba", "3a", 0, 0, 0], ["Sr", "6c", 0, 0, 0.2048], ["As", "6c", 0, 0, 0.4092], ["O", "6c", 0, 0, 0.3265], ["O", "18h", 0.1629, 0.8371, 0.5625]], "relaxed_in": "r²SCAN", "starting_structure": "a calculated one, made by putting other elements into a structure from the Materials Project or the Crystallography Open Database and relaxing it with the learned potential PET-OMat"}, "ground_state": {"method": "r²SCAN", "program": "dft", "energy_above_hull_meV_per_atom": 10, "magnetic_order": "none"}, "notes_on_the_results": {"notes": ["No line or strength counts as a value, since the structure is unstable.", "The Born charges, as means over directions and each element's atoms, are 2.68 for Ba, 2.71 for Sr, 3.29 for As and −1.84 for O. A line's dipole needn't follow from the mean Born charges, since their principal values run from −2.53 to −1.40 for O.", "An imaginary frequency means that in r²SCAN the crystal would distort along that vibration. Moving the atoms along the vibration at 89i cm⁻¹ would lower the space group to R-3."]}, "run_times": {"this_property": ["r²SCAN DFPT Γ-point phonons, permittivity and Born charges with their ground state (13 atoms, 4×4×4 k-mesh, further k-points of its own for the field's response): 21 s on 16 vCPUs (AMD EPYC)."]}}